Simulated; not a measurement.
{"formula": "CuMnGaS4", "space_group": "P4_122", "property": "orbital make-up of the electronic states", "method": {"name": "r²SCAN, with Löwdin's projections of the states", "program": "our DFT code", "known_error": "In our tests on 61 crystals, our DFT code and VASP agreed within 0.05 eV on a centre and 1 point on a share nine times in ten, but another choice of orbitals often changes a share by 10 to 60% of itself, and typically moves a centre by 0.1 eV, or by 0.3 for an early metal's d and 0.7 for a metal's p."}, "notes": ["Our DFT code projects the states on free atoms' orbitals, made orthogonal by Löwdin's method, and our own script averages over energy, so counts and shares are approximate.", "A shell's centre is the mean energy of the middle 80% of its filled states, over all its element's atoms, and its marks are the means around their 10% and 90% points. Its count includes its share of the bonds, so a formally empty shell has one too.", "Energies are from the valence-band top, and states are counted down to −12 eV, or −17 for Ga 4s, Ga 4p and S 3p. A shell may have gaps between its marks, so its centre is a mean and needn't be a level. Weight in a distant band can pull a mark far out, and the centre too.", "The shares of the highest filled and the lowest empty state are means over any states that are degenerate with them. Those within 0.3 eV can differ, since a flatter band nearby can outweigh that state.", "The rest of the states lies in shells that aren't named, such as most elements' outer s, or in no orbital, as between the atoms. Most metals' empty p shells aren't projected on, so their neighbours' counts and shares take in part of that weight.", "The remaining notes are on the crystal's structure and ground state.", "r²SCAN can choose the wrong magnetic order, or give one to a crystal that really has none."], "caution": "The crystal's structure or ground state is in some doubt; see the notes after the results.", "values": {"filled_shells": {"Cu 3d": {"electrons_per_atom": 9.6, "centre_eV": -2.18, "lower_mark_eV": -4.0, "upper_mark_eV": -0.8}, "Mn 3d": {"electrons_per_atom": 5.3, "centre_eV": -3.74, "lower_mark_eV": -5.3, "upper_mark_eV": -1.9}, "Ga 4s": {"electrons_per_atom": 1.0, "centre_eV": -7.75, "lower_mark_eV": -14.5, "upper_mark_eV": -3.3}, "Ga 4p": {"electrons_per_atom": 1.7, "centre_eV": null, "lower_mark_eV": null, "upper_mark_eV": -2.2}, "S 3p": {"electrons_per_atom": 4.7, "centre_eV": -3.57, "lower_mark_eV": -6.2, "upper_mark_eV": -1.0}}, "shares_within_0.3_eV_of_the_valence_band_top_percent": {"S 3p": 62, "Cu 3d": 30, "Mn 3d": 3, "Ga 4p": 1, "the rest": 3}, "shares_within_0.3_eV_of_the_conduction_band_bottom_percent": {"S 3p": 48, "Mn 3d": 38, "Cu 3d": 5, "Ga 4p": 1, "the rest": 7}, "shares_of_the_highest_filled_state_percent": {"S 3p": 67, "Cu 3d": 29, "Ga 4p": 1, "the rest": 2}, "shares_of_the_lowest_empty_state_percent": {"S 3p": 46, "Mn 3d": 40, "Cu 3d": 4, "Ga 4p": 1, "the rest": 9}}, "structure": {"cell": {"a": 7.012, "c": 9.856}, "sites": [["Cu", "4c", 0.2487, 0.2487, 0.375], ["Mn", "4a", 0, 0.2438, 0], ["Ga", "4b", 0.5, 0.2525, 0], ["S", "8d", 0.0108, 0.2427, 0.7611], ["S", "8d", 0.2411, 0.4818, 0.9972]], "relaxed_in": "r²SCAN", "starting_structure": "a calculated one from the Open Quantum Materials Database"}, "ground_state": {"method": "r²SCAN", "program": "our DFT code", "energy_above_hull_meV_per_atom": 36, "magnetic_order": "antiferromagnetic"}, "notes_on_the_results": {"notes": ["Part of Ga 4p lies far down, among the s bands, which pull its lower mark down to −14.0 eV, and can pull its centre too, which comes out at −7.65 eV, so neither is given as a value.", "The remaining notes are on the crystal's structure and ground state.", "Without a U, the gap in r²SCAN of a compound with moments on an open d shell can be several times too narrow."]}, "run_times": {"this_property": ["Our DFT code, r²SCAN single point with density of states (56 atoms, 3×3×3 k-mesh, 6×6×6 k-mesh for the density of states, spin-polarised): 17 min on 16 vCPUs (AMD EPYC)."]}}